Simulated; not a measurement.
{"formula": "CoNi3", "space_group": "Pmmm", "property": "surface energy and work function", "of": {"face": "(0 0 1)", "terminations": ["Ni, with Co at 1.22 Å beneath it as cut", "Ni, with Ni at 1.23 Å and Co at 2.45 Å beneath it as cut"]}, "method": {"name": "r²SCAN on a slab", "program": "dft", "known_error": "In our r²SCAN tests on four faces of Fe and Ni, work functions were 0.25 to 1.0 eV too low, and Fe's mean surface energy matched measurement; other magnets' are untested."}, "notes": ["The slab was started in the crystal's magnetic order, and no other was tried at the face.", "The surface stress is rough: in our test on one face of a metal, it went from 0.8 to 1.9 N/m with the mesh and the thickness.", "The moments are sizes, for each element's outermost atoms, however deep those lie. Each is within a sphere whose radius is about 0.4 of its atom's shortest bond, so a change in that bond at the face changes the value by that alone.", "The cut breaks 58.0 Ni–Ni (2.46 to 2.47 Å) and 11.6 Co–Ni (2.45 Å) bonds per nm², for the two new faces together.", "The slab's two sides differ, so its energy and stress are their means, and any pair of numbers is in the order of the terminations.", "The slab is bare and stoichiometric. A learned potential (PET-OMat) chose its cut and starting positions, from which r²SCAN relaxed it, with its middle held. A reconstruction may have been missed, and no other thickness was tried.", "The remaining notes are on the crystal's structure and ground state.", "r²SCAN puts the magnetic metals Cr, Fe and Co too low in energy beside many of their compounds, so one that has been made can seem unstable, most of all where that element is among its competing phases.", "r²SCAN can give a metal moments that are too large, or that the real one lacks, and can choose the wrong order."], "values": {"mean_surface_energy_J_per_m2": 2.56, "work_function_eV": [4.42, 4.33], "mean_tensile_surface_stress_averaged_over_directions_N_per_m": 1.8, "outer_atoms_move_out_from_slab_middle_A": [{"Ni": -0.09}, {"Ni": -0.09}], "moment_within_spheres_of_topmost_atoms_μB": [{"Ni": 0.93, "Co": 2.01}, {"Ni": 0.87, "Co": 2.03}], "their_moment_within_spheres_in_the_crystal_μB": [{"Ni": 0.78, "Co": 2.02}, {"Ni": 0.75, "Co": 2.02}]}, "structure": {"cell": {"a": 2.443, "b": 3.527, "c": 4.899}, "sites": [["Co", "1a", 0, 0, 0], ["Ni", "1c", 0, 0, 0.5], ["Ni", "2t", 0.5, 0.5, 0.2493]], "relaxed_in": "r²SCAN", "starting_structure": "a calculated one from the Alexandria database", "slab": {"atoms": 12, "thickness_A": 14.7, "surface_cell": {"a": 2.44, "b": 3.53, "gamma": 90.0}}}, "ground_state": {"method": "r²SCAN", "program": "dft", "energy_above_hull_meV_per_atom": 10, "magnetic_order": "ferromagnetic"}, "notes_on_the_results": {"notes": ["Another cut of this face gives 2.54 J/m²."]}, "run_times": {"this_property": ["The learned potential PET-OMat, first guess at the structure, which DFT may not use (4 atoms): 9 s on 4 vCPUs (AMD EPYC).", "The learned potential PET-OMat, screening and relaxations of candidate slabs, 4 runs (at most 96 atoms): from 18 s (1 face) to 85 s (13 faces) on 16 vCPUs (AMD EPYC), summing to 3.0 min.", "r²SCAN relaxation in a fixed cell, 4 runs (spin-polarised, cell with vacuum, 4 steps): from 27 s (12 atoms, 120 k-points) to 62 s (24 atoms, 90 k-points) on 16 vCPUs (AMD EPYC), summing to 3.2 min.", "r²SCAN single point, 8 runs (spin-polarised): from 16 s (4 atoms, 5,152 k-points) to 97 s (24 atoms, 161 k-points, cell with vacuum) on 16 vCPUs (AMD EPYC), summing to 6.7 min.", "Together these used 3.4 vCPU-hours.", "These runs were for 4 cuts of its faces together."]}}